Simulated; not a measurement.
{"formula": "Co2VSi", "space_group": "P4/mmm", "property": "Bader charges", "method": {"name": "r²SCAN, with Bader's analysis of the density", "program": "our DFT code", "known_error": "In our tests on over 100 crystals, our DFT code's and VASP's mean charges of an element differed by 0.01 e in the median, and by about 0.3 e at most, in perchlorates, where our DFT code's match a calculation with all the electrons."}, "notes": ["A Bader charge is not an oxidation state: in a salt it's usually smaller, and in an alloy it also counts how the atoms share the space.", "Our own script averages the atoms' charges, and gives any maximum of the density on a bond between two like atoms of a non-metal or metalloid to those atoms.", "Electrons between the atoms, as in an electride, count as an atom's unless the density has a maximum there.", "The remaining notes are on the crystal's structure and ground state.", "r²SCAN puts the magnetic metals Cr, Fe and Co too low in energy beside many of their compounds, so one that has been made can seem unstable, most of all where that element is among its competing phases."], "values": {"mean_charges_e": {"Co": -0.77, "V": 0.89, "Si": 0.65}, "mean_basin_volumes_Å3": {"Co": 12.1, "V": 10.2, "Si": 9.0}}, "structure": {"cell": {"a": 2.605, "c": 6.384}, "sites": [["Co", "2g", 0, 0, 0.2825], ["V", "1c", 0.5, 0.5, 0], ["Si", "1d", 0.5, 0.5, 0.5]], "relaxed_in": "r²SCAN", "starting_structure": "a calculated one from the Alexandria database"}, "ground_state": {"method": "r²SCAN", "program": "our DFT code", "energy_above_hull_meV_per_atom": 152, "magnetic_order": "none"}, "notes_on_the_results": {"notes": ["The remaining notes are on the crystal's structure and ground state.", "The crystal lies 152 meV per atom above another structure of this formula, one from the Materials Project in space group Fm-3m."]}, "run_times": {"this_property": ["Our DFT code, r²SCAN single point with Bader charges (4 atoms, 4,732 k-points, spin-polarised): 1.9 min on 4 vCPUs (Intel Xeon)."]}}